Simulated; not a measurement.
{"formula": "SrSe", "space_group": "Fm-3m", "property": "the elastic constants, and the bulk, shear and Young's moduli", "method": {"name": "small strains, starting from the crystal as relaxed in RPBE", "program": "our DFT code", "run_in": "RPBE", "as_run": ["Our DFT code strained the relaxed crystal, in RPBE."], "in_general": "The cell is strained slightly along each independent direction, its atoms are relaxed, and the elastic constants are read from the stresses, in the ground state's own method and magnetic order. The moduli are Hill's means for a dense polycrystal at 0 K. They say how a perfect crystal gives at first, and nothing of when it yields or breaks. Our DFT code, VASP or ABINIT gives the forces and stresses, and our own scripts fit the constants to them. Outside our DFT code they also relax the atoms, and they correct VASP's stress for its cutoff."}, "notes": ["Our DFT code strained the relaxed crystal, in RPBE."], "structure": {"cell": {"a": 6.383}, "sites": [["Sr", "4a", 0, 0, 0], ["Se", "4b", 0.5, 0.5, 0.5]], "relaxed_in": "RPBE", "starting_structure": "a measured one from the Crystallography Open Database"}, "values": {"bulk_modulus_in_GPa": 37, "shear_modulus_in_GPa": 25, "Young's_modulus_in_GPa": 61}, "notes_on_the_results": {"notes": ["Elastic constants in GPa (atoms relaxed under strains of about 1%): C₁₁ = 80.3, C₁₂ = 15.2, C₄₄ = 21.0.", "A polycrystal, by Hill's mean: bulk modulus 36.9 GPa, shear modulus 25.0 GPa, Young's modulus 61.2 GPa, Poisson's ratio 0.22."]}, "run_times": {"this_calculation": ["Our DFT code, RPBE relaxation in a fixed cell for the elastic constants, 2 runs (2 atoms, 7×7×7 k-mesh, 1 step): 2 s each on 4 vCPUs (Intel Xeon)."]}}